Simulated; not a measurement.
{"formula": "Tl2MnSb2Se6", "space_group": "C2/m", "property": "Mössbauer parameters", "of": {"nucleus": "121Sb"}, "method": {"name": "r²SCAN+rVV10", "program": "dft", "known_error": "In our tests its isomer shifts missed 16 measured ones by 0.5 mm/s on average, and its quadrupole couplings missed 83 measured ones of various elements, three of them Sb's, by 10% in the median."}, "notes": ["The parameters are for atoms at rest. Velocities are for the γ ray of 37.13 keV. The coupling is eQVzz, for the ground level's tabulated quadrupole moment Q of −543 mb (Stone, IAEA, INDC(NDS)-0833, 2021).", "The hyperfine field rests on the calculated magnetic order, leaves out its orbital and dipolar parts, and isn't given as a value. At Sb in Pd₂MnSb it was 15% too large (Phys. Rev. C 13, OSTI 7362589).", "The isomer shift is against InSb, from the density at the nucleus by a straight line that is fitted to the measured shifts of 16 sites. In our tests that line put InSb itself at +0.47 mm/s, and not at zero. How well it ranks similar crystals hasn't been tested.", "Spin–orbit coupling is left out, which can move the gradients at and beside Tl and Sb. In our tests it moved some heavy elements' by next to nothing, and Bi's in Bi₂Se₃ by over half.", "The gradients are those of the magnetic state, whose order, uneven filling of the orbitals or slight distortion can give a site a gradient or an asymmetry that the structure's symmetry forbids.", "The remaining notes are on the crystal's structure and ground state.", "Without a U, r²SCAN+rVV10 can turn an insulating sulfide or selenide with moments into a metal, as r²SCAN did GaV₄S₈ in our tests, though most such metals had no gap in HSE06 either.", "r²SCAN+rVV10 can give a metal moments that are too large, or that the real one lacks, and can choose the wrong order."], "structure": {"cell": {"a": 6.826, "b": 11.846, "c": 7.836, "beta": 108.39}, "sites": [["Tl", "4g", 0, 0.1762, 0], ["Mn", "2c", 0, 0, 0.5], ["Sb", "4h", 0, 0.3311, 0.5], ["Se", "4i", 0.2381, 0, 0.2959], ["Se", "8j", 0.2321, 0.1519, 0.7079]], "relaxed_in": "r²SCAN+rVV10", "starting_structure": "a calculated one from the Alexandria database"}, "values": {"sites": {"Sb": {"isomer_shift_mm_per_s": -6.06, "quadrupole_coupling_mm_per_s": 0.28, "Vzz_1e21_V_per_m2": -0.65, "asymmetry": 0.49, "Vzz_axis": "along a", "contact_hyperfine_field_T": null}}}, "ground_state": {"method": "r²SCAN+rVV10", "program": "dft", "energy_above_hull_meV_per_atom": 51, "magnetic_order": "ferromagnetic"}, "notes_on_the_results": {"notes": ["At Sb the calculation gives a contact hyperfine field of −136.6 T, counted as positive along the crystal's net spin moment.", "By Löwdin's projections, Sb's valence shell holds 1.85 s and 2.47 p electrons, of which the p orbital along the axis of Vzz holds 0.83 electrons, and the two across it 0.82 each on average. These counts move charge from anions to cations, so they compare only between sites with like neighbours, and to about 0.03 electron. In our tests an imbalance of under 0.2 electron followed the gradient poorly. In a few test crystals an s electron was worth about −19 mm/s of shift, and a p electron +1."]}, "run_times": {"this_property": ["r²SCAN+rVV10 single point with electric field gradients, 2 runs (11 atoms, spin-polarised): 2.4 min (360 k-points) and 3.7 min (640 k-points) on 16 vCPUs (Intel Xeon).", "r²SCAN+rVV10 single point (11 atoms, 360 k-points, spin-polarised): 3.0 min on 16 vCPUs (Intel Xeon).", "Together these used 2.4 vCPU-hours."]}}